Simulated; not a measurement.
{"formula": "RbLi2TaSe4", "space_group": "Ama2", "property": "refractive index and optical absorption", "method": {"name": "r²SCAN+rVV10 by independent particles, moved to HSE06's gap, without excitons, local fields, phonons or spin–orbit coupling", "program": "dft", "known_error": "In our tests on 54 crystals with direct gaps over 1.2 eV, it missed the refractive index measured below the gap by 3% on average, while Abbe numbers were about a quarter too high, and absorption near the edge was often only half the measured."}, "notes": ["The onsets share the error of HSE06's gap. In our tests on 150 semiconductors to which it gave 1 to 4 eV, HSE06 missed the measured gap by 0.3 eV on average, and was up to about 1 eV too narrow in ionic ones.", "Coordinates of k are in the reciprocal axes of the conventional cell.", "The remaining notes are on the crystal's structure and ground state.", "The gap in r²SCAN+rVV10 is typically 20 to 30% too narrow, by our tests."], "values": {"refractive_index_at_long_wavelengths": 2.14, "electronic_permittivity": 4.59, "refractive_index_at_589_nm": 2.28, "refractive_index_at_589_nm_by_polarisation": {"along a": 2.26, "along b": 2.27, "along c": 2.3}, "birefringence_at_long_wavelengths": 0.023, "birefringence_at_589_nm": 0.033, "abbe_number": 10, "onset_of_direct_absorption_at_1_per_μm_eV": 3.21, "onset_above_band_gap_eV": 0.25, "onset_of_direct_absorption_at_10_per_μm_eV": 3.46, "direct_absorption_at_589_nm_per_μm": 0, "efficiency_of_an_ideal_solar_cell_0.5_μm_thick_by_direct_absorption_percent": 2.6}, "structure": {"cell": {"a": 7.812, "b": 19.705, "c": 6.093}, "sites": [["Rb", "4b", 0.25, 0.1827, 0], ["Li", "4a", 0, 0, 0.3081], ["Li", "4b", 0.25, 0.392, 0.2482], ["Ta", "4b", 0.25, 0.3811, 0.7485], ["Se", "4b", 0.25, 0.2878, 0.502], ["Se", "4b", 0.25, 0.4849, 0.5388], ["Se", "8c", 0.0012, 0.3809, 0.9788]], "relaxed_in": "r²SCAN+rVV10", "starting_structure": "a guess, made by putting other elements into another crystal's structure, and relaxing or resizing it with learned potentials"}, "ground_state": {"method": "r²SCAN+rVV10", "program": "dft", "energy_above_hull_meV_per_atom": 21, "magnetic_order": "none"}, "notes_on_the_results": {"notes": ["Every transition is moved up by 0.55 eV, which makes the least direct gap 3.01 eV, as in HSE06. The band gap in HSE06 is 2.96 eV, and without phonons nothing is absorbed between the two.", "The transition across r²SCAN+rVV10's least direct gap, at the zone-boundary point k = (0, 1, 0), is forbidden or nearly so: its Kane energy 2|p|²/m is under 0.01 eV. The first transition at that point whose mean Kane energy is 1 eV or more lies 0.39 eV higher.", "Some polarisation reaches 1 per μm at 3.18 eV, and at 3.41 eV all of them do, a spread of 0.23 eV. By axis, it is first reached at 3.29 eV along a, 3.41 eV along b and 3.18 eV along c.", "Up to 10 eV, the mean ε₂, smoothed by 0.1 eV, has peaks of 6.6 at 4.6 eV, 4.9 at 7.2 eV and 4.9 at 8.6 eV.", "Sunlight (AM1.5G) offers 2.1 mA/cm² above the band gap of 2.96 eV, of which a film 500 nm thick on a mirror, with no reflection at its front, absorbs 1.1 by direct transitions. With only the radiative loss of a perfect absorber with that gap, a film's efficiency would be 2.6%."]}, "run_times": {"this_property": ["HSE06 single point with band energies (16 atoms, 36 k-points, bands at 5 k-points): 76 s on 32 vCPUs (Intel Xeon).", "r²SCAN+rVV10 single point with independent-particle optics (16 atoms, 48 k-points, 185 bands, k·p interpolation between the k-points): 3.5 min on 4 vCPUs (Intel Xeon).", "r²SCAN+rVV10 single point with independent-particle optics (16 atoms, 48 k-points, 1 k-point for the optics, 40 empty bands): 1.8 min on 4 vCPUs (Intel Xeon).", "Together these used 62 vCPU-minutes."]}}